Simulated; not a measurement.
{"formula": "Ba2RhIrO6", "space_group": "C2/m", "property": "Bader charges", "method": {"name": "r²SCAN, with Bader's analysis of the density", "program": "our DFT code", "known_error": "In our tests on over 100 crystals, our DFT code's and VASP's mean charges of an element differed by 0.01 e in the median, and by about 0.3 e at most, in perchlorates, where our DFT code's match a calculation with all the electrons."}, "notes": ["Sites are numbered by element in the order of the structure's list, and are given only where an element's atoms differ by 0.05 e or more.", "A Bader charge is not an oxidation state: in a salt it's usually smaller, and in an alloy it also counts how the atoms share the space.", "Our own script averages the atoms' charges, and gives any maximum of the density on a bond between two like atoms of a non-metal or metalloid to those atoms.", "The values leave out spin–orbit coupling.", "The remaining notes are on the crystal's structure and ground state.", "The magnetic orders were compared without spin–orbit coupling, which is strong on Ir, and can change which is lowest.", "r²SCAN can choose the wrong magnetic order, or give one to a crystal that really has none."], "caution": "The crystal's structure or ground state is in some doubt; see the notes after the results.", "structure": {"cell": {"a": 9.932, "b": 5.782, "c": 10.352, "beta": 111.31}, "sites": [["Ba", "4i", 0.1275, 0, 0.3777], ["Ba", "4i", 0.2804, 0, 0.8577], ["Rh", "4i", 0.4155, 0, 0.2264], ["Ir", "2a", 0, 0, 0], ["Ir", "2d", 0, 0.5, 0.5], ["O", "4i", 0.2142, 0, 0.0783], ["O", "4i", 0.3844, 0, 0.619], ["O", "8j", 0.005, 0.2382, 0.8642], ["O", "8j", 0.1205, 0.2704, 0.6406]], "relaxed_in": "r²SCAN", "starting_structure": "a calculated one from the Alexandria database"}, "values": {"mean_charges_e": {"Ba": 1.62, "Rh": 1.38, "Ir": 1.87, "O": -1.08}, "charges_of_unlike_sites_e": {"Ir1": 1.98, "Ir2": 1.76, "O1": -1.08, "O2": -1.05, "O3": -1.11, "O4": -1.08}, "mean_basin_volumes_Å3": {"Ba": 21.8, "Rh": 11.5, "Ir": 11.4, "O": 12.0}}, "ground_state": {"method": "r²SCAN", "program": "our DFT code", "energy_above_hull_meV_per_atom": 3, "magnetic_order": "antiferromagnetic"}, "notes_on_the_results": {"notes": ["The remaining notes are on the crystal's structure and ground state.", "The crystal's relaxation began in space group R-3m with 20 atoms in the primitive cell, and didn't keep that symmetry.", "Against the structure on which the magnetic orders were first compared, the lowest one's relaxation strains the crystal by up to 2.4% and shifts atoms by up to 0.48 Å.", "Without a U, the gap in r²SCAN of a compound with moments on an open d shell can be several times too narrow."]}, "run_times": {"this_property": ["Our DFT code, r²SCAN single point with Bader charges (40 atoms, 196 k-points, spin-polarised): 2.0 min on 16 vCPUs (AMD EPYC)."]}}